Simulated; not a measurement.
{"formula": "Ta2V3Cu", "space_group": "P6_3/mmc", "property": "Bader charges", "method": {"name": "r²SCAN, with Bader's analysis of the density", "program": "our DFT code", "known_error": "In our tests on over 100 crystals, our DFT code's and VASP's mean charges of an element differed by 0.01 e in the median, and by about 0.3 e at most, in perchlorates, where our DFT code's match a calculation with all the electrons."}, "notes": ["A Bader charge is not an oxidation state: in a salt it's usually smaller, and in an alloy it also counts how the atoms share the space.", "Our own script averages the atoms' charges, and gives any maximum of the density on a bond between two like atoms of a non-metal or metalloid to those atoms.", "Electrons between the atoms, as in an electride, count as an atom's unless the density has a maximum there.", "The values leave out spin–orbit coupling."], "structure": {"cell": {"a": 4.919, "c": 8.331}, "sites": [["Ta", "4f", "1/3", "2/3", 0.0586], ["V", "6h", 0.8263, 0.6526, 0.25], ["Cu", "2a", 0, 0, 0]], "relaxed_in": "r²SCAN", "starting_structure": "a calculated one from the Materials Project"}, "values": {"mean_charges_e": {"Ta": 0.4, "V": 0.12, "Cu": -1.15}, "mean_basin_volumes_Å3": {"Ta": 17.3, "V": 12.5, "Cu": 15.1}}, "ground_state": {"method": "r²SCAN", "program": "our DFT code", "energy_above_hull_meV_per_atom": 58, "magnetic_order": "none"}, "run_times": {"this_property": ["Our DFT code, r²SCAN single point with Bader charges (12 atoms, 600 k-points): 27 s on 4 vCPUs (AMD EPYC)."]}}